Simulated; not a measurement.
{"formula": "Ca12Zn6Ga", "space_group": "Im-3", "property": "optical response and colour of a metal", "method": {"name": "r²SCAN", "program": "dft", "known_error": "In our tests on 21 metals, its reflectance near 633 nm missed the measured one by 4 percentage points in the median, but by 19 to 28 in copper, TiN and AuAl₂, and in an earlier test by 38 in VN."}, "notes": ["The spectrum is that of independent particles, without local fields or spin–orbit coupling. The free electrons' damping isn't calculated, but taken as 0.1 eV. The transitions between bands are smeared by 0.1 eV, and their lifetimes, which would smooth peaks and dips, are left out.", "A reflectance is a flat surface's at normal incidence, and the colour is that of its mirror reflection in daylight. They and ε are means over polarisations. The film is free-standing and has that mean ε, and the sunlight is AM1.5G. The sphere is far smaller than the wavelength, and a value for a range is a mean over photon energy.", "The lowest plasmon is taken as the first energy at which ε₁ rises through zero with an ε₂ under 2, or under 5 if that zero is sharp. The strongest peak of energy loss can lie far higher. Over 8 eV ε₁ often grazes zero, so the plasmon can be many eV wide, and another zero could have counted. Its energy hasn't been tested against measurement."], "structure": {"cell": {"a": 10.405}, "sites": [["Ca", "24g", 0, 0.1831, 0.2889], ["Zn", "12e", 0.1215, 0, 0.5], ["Ga", "2a", 0, 0, 0]], "relaxed_in": "r²SCAN", "starting_structure": "a calculated one from the Alexandria database"}, "values": {"unscreened_plasma_energy_of_free_electrons_eV": 2.25, "lowest_plasmon_eV": 10.42, "interband_onset_eV": null, "reflectance_percent": {"450 nm": 57, "550 nm": 64, "633 nm": 71, "650 nm": 71}, "permittivity_at_633_nm": {"ε1": -11, "ε2": 9.8}, "interband_ε2": {"0.5 eV": 105, "0.75 eV": 43, "1 eV": 31, "1.25 eV": 27, "1.5 eV": 21, "2 eV": 9.1, "3 eV": 4.5, "5 eV": 3.0}, "plasmonic_quality_−ε1/ε2_at_633_nm": 1.1, "colour_CIELAB": {"L*": 85, "a*": -1, "b*": 7, "C*": 7}, "sunlight_absorbed_by_an_opaque_piece_percent": 33, "daylight_through_a_10_nm_film_percent": 42, "absorption_of_a_small_sphere_in_water_um2_per_um3": {"400 to 700 nm": 38, "700 to 1350 nm": 5.4}, "mean_interband_ε2_from_800_to_2500_nm": 39}, "ground_state": {"method": "r²SCAN", "program": "dft", "energy_above_hull_meV_per_atom": 39, "magnetic_order": "none"}, "notes_on_the_results": {"notes": ["The mean ε₁ first rises through zero at 0.20 eV, but with an ε₂ of 216 that is too damped to count as a plasmon. The lowest zero that is sharp, or has little loss, is the plasmon at 10.42 eV.", "Up to 8 eV, the mean ε₂ of the transitions between bands has a local peak of 3.7 at 5.6 eV. It is already over 1 at 0.3 eV, the lowest energy that is looked at, so no onset is given. A clear window, in which it stays under 1 just above the plasmon, is looked for only where the plasmon lies under 5 eV.", "Between 0.5 and 5 eV, a small sphere of it in water absorbs with its most prominent peak at 3.72 eV, where its cross-section for each volume is 125 μm² per μm³ and ε is −2.5 + 2.8i. The sphere's plasmon needs ε₁ near −3.5 and a small ε₂."]}, "run_times": {"this_property": ["r²SCAN single point with independent-particle optics (19 atoms, 5×5×5 k-mesh, 316 bands, k·p interpolation between the k-points): 3.8 min on 4 vCPUs (Intel Xeon)."]}}